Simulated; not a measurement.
{"formula": "C11H12N2O2", "space_group": "P-1", "property": "relaxed structure and formation energy", "method": {"name": "r²SCAN+rVV10", "program": "dft", "known_error": "On molecular and organic crystals with hydrogen in our tests, none with a Hubbard U, it put 14 formation energies 0.1 eV per atom below their measured enthalpies, and made volumes 5% too small, on average. Its competing phases and elements may have used any of our builds. Put on one zero, their energies agreed within 0.13 meV per atom in nine of ten, but about one magnetic run in fifty ended in another state."}, "notes": ["A learned potential took the relaxation's first steps, and DFT finished it. No distortion of lower symmetry was looked for, except any that an order of spins or orbitals brings, so the crystal may be unstable against one.", "The hull is built from a list of measured and predicted phases of these elements, in the same method. Most of those were relaxed by a learned potential and then loosely by DFT, which in a few left the potential's cell as it was.", "The formation energy leaves out zero-point energy, which matters with so much hydrogen.", "The cohesive energy is relative to free atoms, and not to free molecules.", "An organic compound can lie far above the hull and still keep, since its bonds change only over high barriers.", "The groups are judged by their atoms' distances, and leave out bonds to metals.", "A label such as C1 counts that element's sites, in the structure's order.", "The formation energy is relative to graphite, H₂ molecules, O₂ molecules and N₂ molecules.", "Our list of phases has no other structure of this formula, so none was compared.", "In a crystal of molecules, the gap in r²SCAN+rVV10 was typically 35 to 45% narrower than by G₀W₀ in our tests."], "values": {"formation_energy_eV_per_atom": -0.109, "energy_above_hull_meV_per_atom": 264, "cohesive_energy_eV_per_atom": 4.85, "band_gap_eV": 3.12, "gap_is_direct": true, "least_direct_gap_eV": 3.12, "density_g_per_cm3": 1.4, "volume_Å3_per_atom": 8.96, "magnetic_order": "none", "covalent_groups_of_non_metals_per_formula_unit": {"C11H12N2O2": 1}, "dimensions_of_bonding": 0, "is_polar": false, "nearest_neighbours_Å": {"C–H": 1.08, "C–O": 1.22, "N–N": 1.31, "O–N": 1.36, "C–C": 1.39}, "neighbours": {"C1": "1 H at 1.08 Å, 1 N at 1.34 Å and 1 C at 1.40 Å (N–C–C 106°)", "C2, C6 and C11": "3 H at 1.09 to 1.10 Å and 1 C at 1.50 Å", "C3": "2 O at 1.22 and 1.42 Å and 1 C at 1.40 Å", "C4, C8 and C9": "3 C at 1.39 to 1.50 Å", "C5 and C7": "1 H at 1.08 Å and 2 C at 1.39 to 1.40 Å (C–C–C 122°)", "C10": "2 C at 1.40 Å and 1 N at 1.44 Å", "H1, H2, H3, H4, H5, H6, H7, H8, H9, H10, H11 and H12": "1 C at 1.08 to 1.10 Å", "O1": "1 C at 1.22 Å", "O2": "1 N at 1.36 Å and 1 C at 1.42 Å (N–O–C 111°)", "N1": "1 N at 1.31 Å and 2 C at 1.34 and 1.44 Å", "N2": "1 N at 1.31 Å and 1 O at 1.36 Å (N–N–O 104°)"}, "lowest_mixture_of_other_formulas": [{"formula": "NH3·H2O", "space_group": "Pbca", "share_of_atoms": 0.518, "formation_energy_eV_per_atom": -0.675}, {"formula": "C", "share_of_atoms": 0.389}, {"formula": "CH4", "space_group": "I-43m", "share_of_atoms": 0.093, "formation_energy_eV_per_atom": -0.258, "structure_is_from": "the Materials Project"}], "energy_above_that_mixture_meV_per_atom": 264}, "structure": {"cell": {"a": 7.201, "b": 8.848, "c": 8.883, "alpha": 118.81, "beta": 99.17, "gamma": 93}, "sites": [["C", "2i", 0.1706, 0.3733, 0.3779], ["C", "2i", 0.2229, 0.5278, 0.9339], ["C", "2i", 0.2405, 0.5439, 0.4225], ["C", "2i", 0.2339, 0.7225, 0.0266], ["C", "2i", 0.2337, 0.8106, 0.9322], ["C", "2i", 0.2404, 0.0776, 0.9028], ["C", "2i", 0.2463, 0.8191, 0.2072], ["C", "2i", 0.2488, 0.9912, 0.0128], ["C", "2i", 0.2621, 0.0007, 0.2961], ["C", "2i", 0.2657, 0.0826, 0.1956], ["C", "2i", 0.2735, 0.0972, 0.4908], ["H", "2i", 0.0486, 0.3251, 0.4074], ["H", "2i", 0.1061, 0.4644, 0.8183], ["H", "2i", 0.1355, 0.1342, 0.5213], ["H", "2i", 0.1461, 0.1767, 0.9409], ["H", "2i", 0.1871, 0.9799, 0.7652], ["H", "2i", 0.2032, 0.476, 0.0205], ["H", "2i", 0.2254, 0.7382, 0.7917], ["H", "2i", 0.2443, 0.7542, 0.2839], ["H", "2i", 0.3136, 0.0134, 0.545], ["H", "2i", 0.3537, 0.4892, 0.8869], ["H", "2i", 0.3806, 0.141, 0.9149], ["H", "2i", 0.3764, 0.2165, 0.5581], ["O", "2i", 0.195, 0.6887, 0.5009], ["O", "2i", 0.4022, 0.5224, 0.3453], ["N", "2i", 0.2859, 0.2699, 0.2817], ["N", "2i", 0.4262, 0.3516, 0.2597]], "relaxed_in": "r²SCAN+rVV10", "before_relaxation": {"source": "a measured one from the Crystallography Open Database", "space_group": "P-1", "cell": {"a": 7.423, "b": 8.934, "c": 9.001, "alpha": 118.77, "beta": 97.71, "gamma": 93.62}, "sites": [["C", "2i", 0.1661, 0.3718, 0.3689], ["C", "2i", 0.2294, 0.535, 0.9343], ["C", "2i", 0.2371, 0.542, 0.4188], ["C", "2i", 0.2393, 0.7287, 0.0267], ["C", "2i", 0.2391, 0.8171, 0.9344], ["C", "2i", 0.2439, 0.0839, 0.9072], ["C", "2i", 0.2496, 0.823, 0.2043], ["C", "2i", 0.2508, 0.9954, 0.014], ["C", "2i", 0.2637, 0.0026, 0.2925], ["C", "2i", 0.2659, 0.0844, 0.1937], ["C", "2i", 0.2745, 0.0987, 0.4853], ["H", "2i", 0.0564, 0.3349, 0.3932], ["H", "2i", 0.1215, 0.4827, 0.8409], ["H", "2i", 0.1561, 0.1373, 0.5111], ["H", "2i", 0.1589, 0.169, 0.9443], ["H", "2i", 0.2014, 0.998, 0.7852], ["H", "2i", 0.2195, 0.4932, 0.016], ["H", "2i", 0.2308, 0.7531, 0.8129], ["H", "2i", 0.2469, 0.7633, 0.2676], ["H", "2i", 0.3034, 0.0221, 0.5319], ["H", "2i", 0.3408, 0.5033, 0.8861], ["H", "2i", 0.3669, 0.1423, 0.9228], ["H", "2i", 0.3709, 0.1992, 0.5382], ["O", "2i", 0.1912, 0.6844, 0.497], ["O", "2i", 0.4007, 0.5243, 0.3509], ["N", "2i", 0.2838, 0.2716, 0.2804], ["N", "2i", 0.4272, 0.3542, 0.2655]]}}, "measured": ["Measured at 123 K: a = 7.423 Å, b = 8.934 Å, c = 9.001 Å, α = 118.77°, β = 97.71° and γ = 93.62° (Chem.Commun., 2014; COD 7115705). The relaxed volume is 5.6% smaller. In the measured cell, the relaxed fractional coordinates put every atom but H within 0.08 Å of its measured place, and every H within 0.22 Å. A measured place of H is often rough, above all where it was found with X-rays, which hardly see H and put it too near the atom that it is bonded to."], "notes_on_the_results": {"notes": ["Its volume ends 6% smaller than in the measured structure from which it began. The calculation leaves out thermal and zero-point expansion.", "The strongest bonds, judged by their lengths, form separate C₁₁H₁₂O₂N₂ groups, and the shortest contact between those is H–O at 2.07 Å. Between atoms other than H it is O–O at 3.09 Å.", "No moments survive from a start with parallel spins.", "The band gap is direct, at a point near k = (−0.22, 0.37, 0.03). The conduction bands are as low at a point near k = (0.16, −0.47, 0.15), to within 0.01 eV. Here k is in the reciprocal axes of the conventional cell."]}, "run_times": {"relaxation_and_ground_state": ["The learned potential PET-MAD, first guess at the structure, which DFT may not use (54 atoms): 32 s on 4 vCPUs (Intel Xeon).", "r²SCAN+rVV10 single point (54 atoms, 3×3×3 k-mesh, spin-polarised): 7 s on 16 vCPUs (AMD EPYC).", "r²SCAN+rVV10 relaxation, 3 runs (54 atoms): from 5 s (24 k-points, 2 steps) to 41 s (3×3×3 k-mesh, 15 steps) on 16 vCPUs, summing to 82 s.", "r²SCAN+rVV10 single point with band energies, 2 runs (54 atoms, 24 k-points): 16 s (bands at 48 k-points) and 17 s (bands at 108 k-points) on 16 vCPUs.", "Together these used 35 vCPU-minutes."]}}